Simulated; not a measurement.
{"formula": "BaPtGa", "space_group": "P2_13", "property": "surface energy and work function", "of": {"face": "(1 0 0)", "termination": "Pt, with BaGa at 0.47 Å beneath it as cut"}, "method": {"name": "r²SCAN on a slab", "program": "dft", "known_error": "In our r²SCAN tests, work functions were 0.2 eV too low on average and up to 0.7 (37 faces of 16 crystals), and five elements' mean surface energies within 21% of measurement; compounds' are untested."}, "notes": ["The surface stress is rough: in our test on one face of a metal, it went from 0.8 to 1.9 N/m with the mesh and the thickness.", "The cut breaks 12.7 Ba–Ga (3.63 to 3.71 Å), 8.5 Ba–Pt (3.41 Å) and 4.2 Pt–Ga (2.48 Å) bonds per nm², for the two new faces together.", "The slab is bare and stoichiometric. A learned potential (PET-OMat) chose its cut and starting positions, from which r²SCAN relaxed it. A reconstruction may have been missed, and no other thickness was tried.", "The values leave out spin–orbit coupling."], "structure": {"cell": {"a": 6.873}, "sites": [["Ba", "4a", 0.0954, 0.0954, 0.0954], ["Pt", "4a", 0.8338, 0.8338, 0.8338], ["Ga", "4a", 0.4006, 0.4006, 0.4006]], "relaxed_in": "r²SCAN", "starting_structure": "a calculated one, made by putting other elements into a structure from the Materials Project or the Crystallography Open Database and relaxing it with the learned potential PET-OMat", "slab": {"atoms": 24, "thickness_A": 13.7, "surface_cell": {"a": 6.87, "b": 6.87, "gamma": 90.0}}}, "values": {"surface_energy_J_per_m2": 0.79, "work_function_eV": 2.85, "tensile_surface_stress_averaged_over_directions_N_per_m": -0.4, "outer_atoms_move_out_from_slab_middle_A": {"Pt": -0.63}}, "ground_state": {"method": "r²SCAN", "program": "dft", "energy_above_hull_meV_per_atom": 0, "magnetic_order": "none"}, "notes_on_the_results": {"notes": ["Another cut of this face gives 0.85 J/m²."]}, "run_times": {"this_property": ["The learned potential PET-OMat, first guess at the structure, which DFT may not use (12 atoms): 8 s on 4 vCPUs (AMD EPYC).", "The learned potential PET-OMat, screening and relaxations of candidate slabs, 3 runs (at most 112 atoms): from 63 s (1 face) to 2.3 min (9 faces) on 16 vCPUs, summing to 4.6 min.", "r²SCAN relaxation in a fixed cell, 5 runs (cell with vacuum): from 23 s (36 atoms, 16 k-points, 5 steps) to 1.8 min (36 atoms, 24 k-points, 6 steps) on 16 vCPUs (AMD EPYC), summing to 4.7 min.", "r²SCAN single point, 6 runs: from 25 s (12 atoms, 640 k-points) to 2.2 min (24 atoms, 64 k-points, cell with vacuum) on 16 vCPUs, summing to 6.3 min.", "r²SCAN single point (12 atoms, 672 k-points): 3.0 min on 4 vCPUs (Intel Xeon 6975P-C).", "r²SCAN single point (12 atoms, 612 k-points): 5 s on one H100 GPU.", "Together these used 4.4 vCPU-hours and 5 s of an H100.", "These runs were for 5 cuts of its faces together."]}}